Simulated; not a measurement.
{"formula": "KMoF6", "space_group": "Immm", "property": "effective masses", "method": {"name": "r²SCAN+U without spin–orbit coupling or phonons, as the bare bands' conductivity masses, averaged over each edge's carriers at 300 K", "program": "The DFT code and BoltzTraP2 26.3.1"}, "notes": ["A carrier's mass is the harmonic mean over directions.", "The distance to the next band is the least at one k-point, among the states within 0.1 eV of the edge.", "A density-of-states mass is that of one band with both spins which would hold as many carriers.", "The moments are held in their order, which a real crystal may have lost at 300 K. Another order, even of nearly the same energy, can halve or double a heavy mass.", "Values are capped at 50 mₑ. A heavier mass is only rough, and the interpolation's noise can make it far too light.", "These masses can depend strongly on the U, and with the same U two codes differed by a quarter in one of our tests. Real carriers in such a crystal may hop as small polarons, which are left out.", "Coordinates of k are in the reciprocal axes of the conventional cell.", "The remaining notes are on the crystal's structure and ground state.", "The gap in r²SCAN+U may be too narrow, but a U on Mo or W can also open a gap in a crystal that is really a metal.", "r²SCAN+U can choose the wrong magnetic order, or give one to a crystal that really has none.", "A U can give moments to a compound with one d electron that really has none, as it does the metal SrVO₃, and VO₂, whose ions really pair.", "With a U, an order of the d orbitals can distort a crystal far more than it really does."], "caution": "Some of these results are doubtful; see the notes after them.", "values": {"electron_mass_mₑ": 21, "electron_masses_by_direction_mₑ": {"along a": 16, "along b": 18, "along c": 46}, "electron_density_of_states_mass_mₑ": 14, "effective_density_of_conduction_states_at_300_K_per_cm3": 1.3e+21, "conduction_bottom_at": "zone-boundary point k = (0, 0, 1)", "distance_to_the_next_conduction_band_of_its_spin_eV": 0.0, "distance_to_the_conduction_bottom_of_the_other_spin_eV": 0.53, "hole_mass_mₑ": "over 50", "hole_masses_by_direction_mₑ": {"along c": 41, "along b": "over 50", "along a": "over 50"}, "hole_density_of_states_mass_mₑ": 15, "effective_density_of_valence_states_at_300_K_per_cm3": 1.4e+21, "valence_top_at": "zone-boundary point k = (0, 0, 1)", "distance_to_the_next_valence_band_of_its_spin_eV": "over 3", "distance_to_the_valence_top_of_the_other_spin_eV": 2.98}, "structure": {"cell": {"a": 6.294, "b": 6.541, "c": 9.042}, "sites": [["K", "2a", 0, 0, 0], ["Mo", "2c", 0.5, 0.5, 0], ["F", "4i", 0, 0, 0.289], ["F", "8n", 0.294, 0.2918, 0]], "relaxed_in": "r²SCAN+U (U = 2.7 eV on Mo)", "starting_structure": "a guess, made by putting other elements into another crystal's structure, and relaxing or resizing it with learned potentials"}, "ground_state": {"method": "r²SCAN+U", "program": "dft", "energy_above_hull_meV_per_atom": 20, "magnetic_order": "ferromagnetic", "kind_of_order_is_decided_in_this_method": false}, "notes_on_the_results": {"notes": ["Holes, whose edge lies at the zone-boundary point k = (0, 0, 1): 41.2 mₑ along c, 80 along b and 87 along a, with a harmonic mean of 62. Their density-of-states mass, that of one band with both spins which would hold as many carriers as all their valleys do, is 14.9 mₑ. At the edge's own wavevector, the next band of its spin lies 3.24 eV lower. Among the states within 0.1 eV of the edge, that vertical distance falls to about 3.03 eV. The other spin's edge lies about 2.98 eV lower.", "The remaining notes are on the crystal's structure and ground state.", "The crystal's relaxation began in space group Fm-3m with 8 atoms in the primitive cell, and didn't keep that symmetry.", "The crystal lies 20 meV per atom above another structure of this formula, one built by analogy with a form of KCrF₆, in space group P-1.", "The magnetic order is undecided, since the lowest states are too close to rank with confidence."], "on_the_method": {"known_error": "We have no test on magnets or on bands as narrow as its electrons' and holes', whose masses depend strongly on the functional and the U, and whose real carriers often hop as small polarons."}}, "run_times": {"this_property": ["r²SCAN+U single point with band energies, 4 runs (8 atoms, 192 k-points, spin-polarised): from 6 s (bands at 58 k-points) to 24 s (bands at 320 k-points) on 16 vCPUs, summing to 68 s.", "BoltzTraP2, band interpolation and Boltzmann transport (8 atoms, 3 bands, 163 irreducible k-points): 6 s on 4 vCPUs (AMD EPYC).", "Together these used 19 vCPU-minutes."]}}